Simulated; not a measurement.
{"material": "amorphous SiO₂/largely crystalline HfO₂ with an oxide layer of 75% Na and 25% Li", "family": "dipole layers between amorphous silica and largely crystalline hafnia", "design": {"dopant": "Li", "codopant": "Na", "share": 75}, "added_cations_1e14_per_cm2": {"Li": 1.81, "Na": 5.44}, "method": "Learned potentials made this structure. NEP89 quenched the two films, and PET-MAD relaxed them, and then, with every mass set to 25 u, melted the middle of the stack at 5000 K, held it at 3200 K for 4.5 ps, cooled it to 1400 K in 9 ps and then to 100 K, and relaxed it. r²SCAN at 500 eV (PAW, Γ point, dipole correction) then relaxed it for up to 12 steps, towards 0.12 eV/Å. Atoms tagged 0 stayed where the potentials put them, and those tagged 2 moved as one body. The undoped stacks' and crystalline oxides' values were calculated beforehand in the DFT code, with the same PAW files. A threshold shift is the vacuum step of a blank, which is the same stack with a layer of HfO₂, less this stack's.", "check_against_measurements": "This method missed its check: for six elements, differences between mean shifts were 0.32 V off, where 0.25 was allowed and predicting no change gives 0.44. That supports a large change's direction, and not its size. The other quantities are unchecked. No measured shift was compared for Li. No measured shift was compared for Na.", "limits": "There is no silicon channel, gate metal or fixed charge, and the layer was put at the interface by hand. The potentials have no explicit long-range electrostatics. PET-MAD's energies favour large dipoles more than r²SCAN's do, so it probably exaggerates differences between layers. The slab's free faces can set its gap. The melt's height is fixed by an assumed volume for each oxide, which the added thickness mostly repeats.", "note": "This is one small glass. Its step scatters from glass to glass by 0.6 to 1.2 V, depending on the layer, so only the mean of many is a prediction. A state's shares are as the DFT code divides it among the atoms, and another division would give other shares.", "zero_of_the_shifts": "The blank only adds HfO₂ to HfO₂, which should shift nothing, yet its vacuum step lies 0.26 ± 0.05 V from that of the stack with no layer, for an unknown cause. So the zero of these shifts is unsure by about that much, and those from the blank were mostly more negative than the measured ones.", "threshold_shift_of_all_cells_V": {"mean": -1.454, "standard_error": 0.088, "cells": 125, "mean_from_the_stack_with_no_layer": -1.189}, "r2SCAN": {"vacuum_step_hafnia_less_silica_eV": -0.952, "slab_gap_eV": 3.974, "highest_filled_state_shares": {"O": 0.91, "Si": 0.0, "Hf": 0.05, "Na": 0.04, "Li": 0.0}, "lowest_empty_state_shares": {"O": 0.41, "Si": 0.0, "Hf": 0.55, "Na": 0.04, "Li": 0.0}, "threshold_shift_V": -0.656, "largest_force_left_eV_per_angstrom": 0.598, "dopants": {"Li": {"effective_coordination_number": 2.85, "oxygen_bond_angstrom": 1.92, "share_of_its_oxygens_on_Si": 0.67, "share_of_its_oxygens_on_Hf": 0.5}, "Na": {"effective_coordination_number": 3.96, "oxygen_bond_angstrom": 2.4, "share_of_its_oxygens_on_Si": 0.52, "share_of_its_oxygens_on_Hf": 0.65}}, "Si_O_Si_bridges": 44, "oxygens_on_one_Si": 8, "O_O_bonds": 0}, "structure_from_the_learned_potentials": {"cell_angstrom": [10.5, 10.5, 28.0], "elements": "O O O Si O Si O Si O O O Si Si O Si O Si O O Si O O O Si Si O O O Si Si O Si O Si O Si O Si O Si O O Si O Si O O O O Si O O O O O O O O O O Si O Si O Si O O O O O Si O Hf Hf O Hf O O O O O O Hf O Hf Hf O Hf O Hf O O O O O Hf Hf Hf O O Hf O Hf O O O O Hf Hf O O O Hf O O O Hf O O Hf O O O Hf O O O O O O Hf O Hf O O O Hf O O Hf O O Hf O Na O O Li Na O Li Na Na O Na Na", "tags": "111010011010001111101001000000111001010101100100101101010011110010001110222112122122121111221112111212121121212122121122212221212111212212121221111111111111", "positions_angstrom": [[2.826, 5.577, 10.071], [2.301, 8.96, 13.948], [4.515, 0.181, 9.94], [3.048, 6.274, 8.612], [5.884, 6.06, 10.149], [3.704, 4.766, 6.147], [3.866, 1.414, 7.658], [3.306, 10.282, 11.017], [0.439, 8.406, 12.123], [5.513, 8.206, 5.532], [6.538, 4.271, 12.139], [8.765, 9.824, 6.465], [5.03, 0.634, 8.474], [2.208, 0.648, 5.708], [2.034, 8.192, 12.602], [6.566, 10.277, 12.069], [5.676, 7.326, 9.167], [8.394, 8.372, 11.651], [8.351, 1.558, 10.08], [8.962, 6.721, 6.656], [4.46, 5.978, 13.79], [8.94, 5.704, 7.936], [10.147, 10.12, 5.621], [2.955, 5.393, 13.495], [7.987, 1.631, 8.452], [7.657, 6.452, 5.686], [0.04, 3.918, 9.093], [5.44, 9.821, 7.583], [5.764, 9.775, 5.976], [8.961, 4.293, 8.732], [3.112, 8.697, 11.459], [6.772, 8.806, 11.53], [0.384, 1.473, 8.986], [3.611, 1.467, 6.057], [2.461, 5.691, 5.544], [5.855, 6.867, 13.768], [8.666, 0.412, 7.655], [9.022, 1.659, 11.553], [1.766, 6.825, 7.791], [0.743, 10.408, 9.159], [6.324, 6.992, 7.73], [7.797, 4.335, 9.898], [3.333, 4.155, 10.709], [6.371, 1.542, 8.524], [6.106, 6.777, 6.124], [9.565, 0.196, 12.091], [8.414, 3.063, 7.802], [5.112, 5.533, 5.721], [1.937, 0.012, 10.21], [1.471, 6.856, 6.182], [6.355, 8.559, 9.96], [10.084, 9.485, 9.832], [4.819, 0.511, 5.38], [3.173, 4.238, 12.336], [8.879, 8.308, 7.061], [4.88, 3.733, 10.294], [3.632, 4.993, 7.768], [3.628, 3.132, 5.735], [2.052, 6.574, 12.817], [10.44, 2.527, 11.38], [9.751, 9.233, 11.394], [5.87, 7.778, 12.419], [1.202, 9.896, 6.127], [1.726, 8.403, 5.647], [6.308, 4.576, 10.599], [1.096, 9.805, 7.731], [4.09, 7.516, 8.811], [7.354, 10.024, 5.648], [8.301, 2.314, 12.842], [2.29, 3.01, 10.192], [0.725, 2.732, 9.946], [10.402, 6.494, 5.914], [4.331, 9.503, 22.186], [9.588, 9.498, 22.198], [5.478, 0.75, 22.62], [2.909, 9.628, 18.42], [4.641, 6.053, 17.124], [0.552, 2.498, 20.801], [10.06, 2.921, 17.534], [5.803, 6.002, 20.8], [5.474, 4.253, 22.615], [4.262, 0.707, 18.435], [4.327, 6.0, 22.185], [8.334, 2.498, 20.615], [5.786, 0.826, 17.045], [1.669, 0.75, 21.083], [9.53, 4.278, 14.507], [0.713, 1.118, 17.035], [1.985, 4.336, 18.918], [8.76, 6.099, 18.297], [0.555, 9.5, 20.802], [8.329, 6.002, 20.614], [1.774, 0.922, 18.95], [7.3, 6.038, 16.938], [2.058, 2.689, 16.861], [1.664, 7.749, 21.079], [6.015, 4.275, 17.254], [3.308, 2.588, 18.453], [6.964, 7.763, 18.941], [3.038, 0.755, 22.558], [7.572, 4.16, 13.858], [0.231, 7.744, 22.613], [3.251, 5.812, 18.614], [5.474, 7.75, 22.616], [4.36, 8.802, 17.358], [7.132, 0.708, 19.02], [8.292, 0.75, 22.576], [5.969, 7.715, 17.001], [4.328, 2.5, 22.187], [5.385, 0.689, 15.198], [3.077, 5.997, 20.596], [7.064, 9.532, 16.917], [1.665, 4.248, 21.08], [3.083, 9.511, 20.598], [7.323, 6.157, 13.818], [5.809, 9.503, 20.806], [8.453, 2.288, 18.488], [7.205, 2.35, 16.986], [3.034, 4.251, 22.554], [9.586, 2.496, 22.197], [0.549, 5.997, 20.797], [0.339, 1.866, 15.17], [8.289, 7.751, 22.571], [6.919, 4.251, 21.097], [0.231, 4.247, 22.615], [7.495, 4.211, 18.832], [3.081, 2.498, 20.597], [10.223, 5.472, 17.095], [3.035, 7.752, 22.548], [9.517, 0.468, 17.983], [8.31, 9.418, 18.507], [1.74, 9.916, 16.816], [9.583, 5.996, 22.196], [4.59, 4.254, 18.885], [8.288, 4.249, 22.571], [8.338, 9.508, 20.615], [0.461, 3.989, 15.983], [0.235, 0.747, 22.618], [2.283, 7.655, 18.873], [6.923, 0.751, 21.1], [3.589, 0.705, 12.274], [5.808, 2.5, 20.807], [6.918, 7.751, 21.098], [9.539, 7.895, 18.314], [9.534, 6.779, 13.473], [6.225, 3.984, 15.197], [4.72, 2.698, 16.986], [10.042, 2.626, 13.703], [1.796, 0.615, 13.838], [5.739, 7.88, 15.01], [5.391, 1.119, 11.594], [2.558, 7.98, 15.856], [7.36, 0.426, 14.104], [2.144, 4.794, 14.771], [4.267, 2.706, 14.797], [4.578, 9.66, 13.819]]}, "structure_after_r2SCAN": {"cell_angstrom": [10.5, 10.5, 28.0], "elements": "O O O Si O Si O Si O O O Si Si O Si O Si O O Si O O O Si Si O O O Si Si O Si O Si O Si O Si O Si O O Si O Si O O O O Si O O O O O O O O O O Si O Si O Si O O O O O Si O Hf Hf O Hf O O O O O O Hf O Hf Hf O Hf O Hf O O O O O Hf Hf Hf O O Hf O Hf O O O O Hf Hf O O O Hf O O O Hf O O Hf O O O Hf O O O O O O Hf O Hf O O O Hf O O Hf O O Hf O Na O O Li Na O Li Na Na O Na Na", "tags": "111010011010001111101001000000111001010101100100101101010011110010001110222112122122121111221112111212121121212122121122212221212111212212121221111111111111", "positions_angstrom": [[2.805, 5.596, 10.058], [2.208, 8.925, 14.008], [4.528, 0.179, 9.929], [3.048, 6.274, 8.612], [5.921, 6.109, 10.193], [3.704, 4.766, 6.147], [3.866, 1.414, 7.658], [3.369, 10.352, 11.047], [0.495, 8.398, 12.048], [5.513, 8.206, 5.532], [6.517, 4.101, 12.06], [8.765, 9.824, 6.465], [5.03, 0.634, 8.474], [2.208, 0.648, 5.708], [2.079, 8.239, 12.603], [6.83, 10.484, 11.796], [5.686, 7.345, 9.163], [8.461, 8.419, 11.532], [8.442, 1.588, 10.044], [8.962, 6.721, 6.656], [4.695, 6.227, 13.608], [8.94, 5.704, 7.936], [10.147, 10.12, 5.621], [3.223, 5.571, 13.347], [7.987, 1.631, 8.452], [7.657, 6.452, 5.686], [0.04, 3.918, 9.093], [5.44, 9.821, 7.583], [5.764, 9.775, 5.976], [8.961, 4.293, 8.732], [3.171, 8.782, 11.503], [6.892, 8.977, 11.336], [0.488, 1.515, 8.899], [3.611, 1.467, 6.057], [2.461, 5.691, 5.544], [6.116, 7.047, 13.482], [8.666, 0.412, 7.655], [9.085, 1.644, 11.527], [1.766, 6.825, 7.791], [0.828, 10.458, 9.155], [6.324, 6.992, 7.73], [7.818, 4.372, 9.897], [3.397, 4.188, 10.647], [6.371, 1.542, 8.524], [6.106, 6.777, 6.124], [9.651, 0.2, 12.098], [8.414, 3.063, 7.802], [5.112, 5.533, 5.721], [1.965, 0.098, 10.275], [1.471, 6.856, 6.182], [6.441, 8.621, 9.807], [10.14, 9.557, 9.794], [4.819, 0.511, 5.38], [3.399, 4.327, 12.276], [8.879, 8.308, 7.061], [4.902, 3.788, 10.135], [3.632, 4.993, 7.768], [3.628, 3.132, 5.735], [2.203, 6.628, 12.659], [10.522, 2.496, 11.341], [9.829, 9.264, 11.346], [5.914, 8.058, 12.24], [1.202, 9.896, 6.127], [1.726, 8.403, 5.647], [6.311, 4.577, 10.558], [1.096, 9.805, 7.731], [4.09, 7.516, 8.811], [7.354, 10.024, 5.648], [8.449, 2.369, 12.816], [2.336, 3.041, 10.192], [0.782, 2.746, 9.908], [10.402, 6.494, 5.914], [4.88, 9.873, 21.869], [10.137, 9.868, 21.881], [6.027, 1.12, 22.303], [3.438, 9.996, 18.087], [5.199, 6.46, 16.911], [1.1, 2.868, 20.485], [10.544, 3.32, 17.315], [6.352, 6.372, 20.484], [6.023, 4.623, 22.298], [4.752, 1.086, 18.189], [4.876, 6.369, 21.868], [8.883, 2.868, 20.298], [6.241, 1.14, 16.772], [2.218, 1.12, 20.767], [9.781, 4.533, 14.214], [1.199, 1.507, 16.808], [2.465, 4.716, 18.616], [9.239, 6.466, 17.987], [1.103, 9.87, 20.486], [8.878, 6.372, 20.298], [2.29, 1.276, 18.659], [7.828, 6.364, 16.623], [2.539, 3.024, 16.57], [2.213, 8.119, 20.763], [6.458, 4.639, 17.016], [3.787, 2.948, 18.155], [7.565, 8.107, 18.611], [3.587, 1.125, 22.242], [7.772, 4.265, 13.615], [0.78, 8.114, 22.296], [3.716, 6.189, 18.286], [6.022, 8.12, 22.3], [5.026, 9.281, 17.121], [7.619, 1.042, 18.696], [8.841, 1.12, 22.26], [6.525, 8.06, 16.702], [4.877, 2.869, 21.871], [5.713, 0.93, 14.953], [3.626, 6.366, 20.28], [7.661, 9.889, 16.536], [2.214, 4.618, 20.764], [3.632, 9.881, 20.281], [7.512, 6.245, 13.255], [6.358, 9.873, 20.49], [8.914, 2.652, 18.173], [7.691, 2.679, 16.655], [3.583, 4.621, 22.237], [10.135, 2.866, 21.881], [1.098, 6.367, 20.481], [0.698, 2.188, 14.954], [8.837, 8.12, 22.254], [7.468, 4.62, 20.78], [0.78, 4.617, 22.299], [7.98, 4.578, 18.538], [3.63, 2.868, 20.28], [10.697, 5.893, 16.738], [3.584, 8.122, 22.232], [10.03, 0.849, 17.765], [8.835, 9.796, 18.173], [2.238, 10.313, 16.51], [10.132, 6.366, 21.88], [5.046, 4.628, 18.588], [8.837, 4.619, 22.254], [8.887, 9.878, 20.298], [0.793, 4.293, 15.648], [0.784, 1.117, 22.301], [2.76, 8.039, 18.534], [7.472, 1.121, 20.784], [3.703, 0.764, 12.305], [6.357, 2.87, 20.49], [7.467, 8.121, 20.781], [10.077, 8.278, 17.883], [9.73, 6.698, 13.099], [6.483, 4.368, 14.995], [5.225, 3.018, 16.752], [10.323, 2.821, 13.438], [2.027, 0.635, 13.887], [6.29, 8.057, 14.725], [5.52, 1.244, 11.828], [1.527, 8.231, 16.232], [7.634, 0.259, 13.952], [2.497, 4.982, 14.666], [4.516, 2.973, 14.59], [4.598, 9.704, 14.04]]}, "run_times": ["melt and quench of 2 cells with the learned potential PET-MAD, 64 runs (156 atoms): 2,071 to 7,393 s each on 4 vCPUs (AMD EPYC, Intel Xeon).", "r²SCAN relaxation, 126 runs (156 atoms): 105 to 1,042 s each on 16 vCPUs (AMD EPYC, Intel Xeon).", "HSE06 single point, 4 runs (156 atoms): 309 to 415 s each on 16 vCPUs (AMD EPYC)."]}